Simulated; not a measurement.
{"series": "the step X–H + HCl → X–Cl + H₂ (X is the site's own atom), at the dangling bonds in a stack of SiO₂ on Si(110)", "what_changes": "the site", "about": "These values are gathered from the members' own records, and the series may have further members that aren't given here. A pair of members is compared in the methods that have both. The methods disagree on it if two put it in opposite orders, each by more than any stated margin, and it's otherwise too close to tell if one is within that margin. Signs are counted likewise. A percentage is null where the mean size is within the margin. Agreement between methods doesn't show that they're right.", "quantities": [{"quantity": "the barrier from the start, in eV", "methods_and_checks": ["Plane-wave PAW DFT, with waves that fade out about a cutoff of 510 eV and end at 561, the one k-point (¼, ¼, ¼) and 0.01 eV of Gaussian smearing. A learned potential proposed each route, and r²SCAN and HSE06 each relaxed its ends and its elastic band, unless a member's note says otherwise. The other hybrids are single points on HSE06's path, and the other functionals on r²SCAN's. Each member has its own lowest route, so the partner atoms can differ, as well as what the series changes. A route has a start and an end. Each is this route's own local minimum, with the reactants or the products side by side, and their lowest form can lie well under it. A site alone was relaxed once from the clean stack's structure, with no search for lower forms. Against 10 measured activation energies of H₂'s reaction with dangling bonds and of the H's loss, with zero-point terms, HSE06 was 0.35 eV off on average (16% of their size). That missed our marks, but beat predicting no change between like cases. The others' mean misses were: HISS 0.36 eV (17%), r²SCAN 0.39 eV (18%). At the Si and Ge of a channel, its barriers counted from H₂ in the gas were on average 0.33 eV too low (21%), and its energies to free an H atom 0.48 eV too high (18%). Some of the measured barriers count from H₂ dissolved in the oxide, which could move that first error by 0.1 eV (6%) either way. Those are all in Si, SiGe, SiC or SiO₂, and no other material's, passivant's or step's energy was checked."], "members": [{"member": "a dangling bond on Si, backed by three O, at H127, 4.3 Å into the amorphous SiO₂ from interface 2, Si(110) under SiO₂", "note": "In r²SCAN another route's start, with the reactants placed otherwise, lies 0.51 eV under this one's, so the barrier from there is that much higher.", "HSE06": 1.04, "HISS": 1.2, "r²SCAN": 1.0, "r²SCAN+rVV10": 1.0, "RPBE": 0.89}, {"member": "a dangling bond on Si, backed by two O and one Si, at H123, 1.4 Å into the amorphous SiO₂ from interface 1, Si(110) under SiO₂", "note": "In r²SCAN another route's end, with the products placed otherwise, lies 0.40 eV under this one's, so the barrier from there is that much higher.", "HSE06": 1.34, "HISS": 1.47, "r²SCAN": 1.27, "r²SCAN+rVV10": 1.27, "RPBE": 1.27}], "agreement": {"margin": 0.05, "all methods": {"on_each_member's_sign": {"agree": 2, "disagree": 0}, "on_each_pair's_order": {"agree": 1, "disagree": 0}}, "HISS against HSE06": {"on_each_member's_sign": {"agree": 2, "disagree": 0}, "on_each_pair's_order": {"agree": 1, "disagree": 0}, "mean_difference": 0.145, "mean_absolute_difference_as_percent_of_the_mean_size": 12.2, "mean_absolute_difference_in_changes_between_members_as_percent_of_their_mean_size": 10.0}, "r²SCAN against HSE06": {"on_each_member's_sign": {"agree": 2, "disagree": 0}, "on_each_pair's_order": {"agree": 1, "disagree": 0}, "mean_difference": -0.055, "mean_absolute_difference_as_percent_of_the_mean_size": 4.6, "mean_absolute_difference_in_changes_between_members_as_percent_of_their_mean_size": 10.0}, "r²SCAN+rVV10 against HSE06": {"on_each_member's_sign": {"agree": 2, "disagree": 0}, "on_each_pair's_order": {"agree": 1, "disagree": 0}, "mean_difference": -0.055, "mean_absolute_difference_as_percent_of_the_mean_size": 4.6, "mean_absolute_difference_in_changes_between_members_as_percent_of_their_mean_size": 10.0}, "RPBE against HSE06": {"on_each_member's_sign": {"agree": 2, "disagree": 0}, "on_each_pair's_order": {"agree": 1, "disagree": 0}, "mean_difference": -0.11, "mean_absolute_difference_as_percent_of_the_mean_size": 9.2, "mean_absolute_difference_in_changes_between_members_as_percent_of_their_mean_size": 26.7}}}, {"quantity": "the reverse barrier, in eV", "methods_and_checks": ["Plane-wave PAW DFT, with waves that fade out about a cutoff of 510 eV and end at 561, the one k-point (¼, ¼, ¼) and 0.01 eV of Gaussian smearing. A learned potential proposed each route, and r²SCAN and HSE06 each relaxed its ends and its elastic band, unless a member's note says otherwise. The other hybrids are single points on HSE06's path, and the other functionals on r²SCAN's. Each member has its own lowest route, so the partner atoms can differ, as well as what the series changes. A route has a start and an end. Each is this route's own local minimum, with the reactants or the products side by side, and their lowest form can lie well under it. A site alone was relaxed once from the clean stack's structure, with no search for lower forms. Against 10 measured activation energies of H₂'s reaction with dangling bonds and of the H's loss, with zero-point terms, HSE06 was 0.35 eV off on average (16% of their size). That missed our marks, but beat predicting no change between like cases. The others' mean misses were: HISS 0.36 eV (17%), r²SCAN 0.39 eV (18%). At the Si and Ge of a channel, its barriers counted from H₂ in the gas were on average 0.33 eV too low (21%), and its energies to free an H atom 0.48 eV too high (18%). Some of the measured barriers count from H₂ dissolved in the oxide, which could move that first error by 0.1 eV (6%) either way. Those are all in Si, SiGe, SiC or SiO₂, and no other material's, passivant's or step's energy was checked."], "members": [{"member": "a dangling bond on Si, backed by three O, at H127, 4.3 Å into the amorphous SiO₂ from interface 2, Si(110) under SiO₂", "note": "In r²SCAN another route's start, with the reactants placed otherwise, lies 0.51 eV under this one's, so the barrier from there is that much higher.", "HSE06": 2.56, "HISS": 2.71, "r²SCAN": 2.51, "r²SCAN+rVV10": 2.5, "RPBE": 2.49}, {"member": "a dangling bond on Si, backed by two O and one Si, at H123, 1.4 Å into the amorphous SiO₂ from interface 1, Si(110) under SiO₂", "note": "In r²SCAN another route's end, with the products placed otherwise, lies 0.40 eV under this one's, so the barrier from there is that much higher.", "HSE06": 1.61, "HISS": 1.74, "r²SCAN": 1.61, "r²SCAN+rVV10": 1.63, "RPBE": 1.53}], "agreement": {"margin": 0.05, "all methods": {"on_each_member's_sign": {"agree": 2, "disagree": 0}, "on_each_pair's_order": {"agree": 1, "disagree": 0}}, "HISS against HSE06": {"on_each_member's_sign": {"agree": 2, "disagree": 0}, "on_each_pair's_order": {"agree": 1, "disagree": 0}, "mean_difference": 0.14, "mean_absolute_difference_as_percent_of_the_mean_size": 6.7, "mean_absolute_difference_in_changes_between_members_as_percent_of_their_mean_size": 2.1}, "r²SCAN against HSE06": {"on_each_member's_sign": {"agree": 2, "disagree": 0}, "on_each_pair's_order": {"agree": 1, "disagree": 0}, "mean_difference": -0.025, "mean_absolute_difference_as_percent_of_the_mean_size": 1.2, "mean_absolute_difference_in_changes_between_members_as_percent_of_their_mean_size": 5.3}, "r²SCAN+rVV10 against HSE06": {"on_each_member's_sign": {"agree": 2, "disagree": 0}, "on_each_pair's_order": {"agree": 1, "disagree": 0}, "mean_difference": -0.02, "mean_absolute_difference_as_percent_of_the_mean_size": 1.9, "mean_absolute_difference_in_changes_between_members_as_percent_of_their_mean_size": 8.4}, "RPBE against HSE06": {"on_each_member's_sign": {"agree": 2, "disagree": 0}, "on_each_pair's_order": {"agree": 1, "disagree": 0}, "mean_difference": -0.075, "mean_absolute_difference_as_percent_of_the_mean_size": 3.6, "mean_absolute_difference_in_changes_between_members_as_percent_of_their_mean_size": 1.1}}}, {"quantity": "the reaction energy, in eV", "methods_and_checks": ["Plane-wave PAW DFT, with waves that fade out about a cutoff of 510 eV and end at 561, the one k-point (¼, ¼, ¼) and 0.01 eV of Gaussian smearing. A learned potential proposed each route, and r²SCAN and HSE06 each relaxed its ends and its elastic band, unless a member's note says otherwise. The other hybrids are single points on HSE06's path, and the other functionals on r²SCAN's. Each member has its own lowest route, so the partner atoms can differ, as well as what the series changes. A route has a start and an end. Each is this route's own local minimum, with the reactants or the products side by side, and their lowest form can lie well under it. A site alone was relaxed once from the clean stack's structure, with no search for lower forms. Against 10 measured activation energies of H₂'s reaction with dangling bonds and of the H's loss, with zero-point terms, HSE06 was 0.35 eV off on average (16% of their size). That missed our marks, but beat predicting no change between like cases. The others' mean misses were: HISS 0.36 eV (17%), r²SCAN 0.39 eV (18%). At the Si and Ge of a channel, its barriers counted from H₂ in the gas were on average 0.33 eV too low (21%), and its energies to free an H atom 0.48 eV too high (18%). Some of the measured barriers count from H₂ dissolved in the oxide, which could move that first error by 0.1 eV (6%) either way. Those are all in Si, SiGe, SiC or SiO₂, and no other material's, passivant's or step's energy was checked."], "members": [{"member": "a dangling bond on Si, backed by three O, at H127, 4.3 Å into the amorphous SiO₂ from interface 2, Si(110) under SiO₂", "note": "In r²SCAN another route's start, with the reactants placed otherwise, lies 0.51 eV under this one's, so the barrier from there is that much higher.", "HSE06": -1.52, "HISS": -1.5, "r²SCAN": -1.51, "r²SCAN+rVV10": -1.49, "RPBE": -1.59}, {"member": "a dangling bond on Si, backed by two O and one Si, at H123, 1.4 Å into the amorphous SiO₂ from interface 1, Si(110) under SiO₂", "note": "In r²SCAN another route's end, with the products placed otherwise, lies 0.40 eV under this one's, so the barrier from there is that much higher.", "HSE06": -0.27, "HISS": -0.26, "r²SCAN": -0.34, "r²SCAN+rVV10": -0.36, "RPBE": -0.25}], "agreement": {"margin": 0.05, "all methods": {"on_each_member's_sign": {"agree": 2, "disagree": 0}, "on_each_pair's_order": {"agree": 1, "disagree": 0}}, "HISS against HSE06": {"on_each_member's_sign": {"agree": 2, "disagree": 0}, "on_each_pair's_order": {"agree": 1, "disagree": 0}, "mean_difference": 0.015, "mean_absolute_difference_as_percent_of_the_mean_size": 1.7, "mean_absolute_difference_in_changes_between_members_as_percent_of_their_mean_size": 0.8}, "r²SCAN against HSE06": {"on_each_member's_sign": {"agree": 2, "disagree": 0}, "on_each_pair's_order": {"agree": 1, "disagree": 0}, "mean_difference": -0.03, "mean_absolute_difference_as_percent_of_the_mean_size": 4.5, "mean_absolute_difference_in_changes_between_members_as_percent_of_their_mean_size": 6.4}, "r²SCAN+rVV10 against HSE06": {"on_each_member's_sign": {"agree": 2, "disagree": 0}, "on_each_pair's_order": {"agree": 1, "disagree": 0}, "mean_difference": -0.03, "mean_absolute_difference_as_percent_of_the_mean_size": 6.7, "mean_absolute_difference_in_changes_between_members_as_percent_of_their_mean_size": 9.6}, "RPBE against HSE06": {"on_each_member's_sign": {"agree": 2, "disagree": 0}, "on_each_pair's_order": {"agree": 1, "disagree": 0}, "mean_difference": -0.025, "mean_absolute_difference_as_percent_of_the_mean_size": 5.0, "mean_absolute_difference_in_changes_between_members_as_percent_of_their_mean_size": 7.2}}}, {"quantity": "the top's height over the separated reactants, with the site neutral, any molecule in the gas and any carrier at the band edge of Si, in eV", "methods_and_checks": ["Plane-wave PAW DFT, with waves that fade out about a cutoff of 510 eV and end at 561, the one k-point (¼, ¼, ¼) and 0.01 eV of Gaussian smearing. A learned potential proposed each route, and r²SCAN and HSE06 each relaxed its ends and its elastic band, unless a member's note says otherwise. The other hybrids are single points on HSE06's path, and the other functionals on r²SCAN's. Each member has its own lowest route, so the partner atoms can differ, as well as what the series changes. A route has a start and an end. Each is this route's own local minimum, with the reactants or the products side by side, and their lowest form can lie well under it. A site alone was relaxed once from the clean stack's structure, with no search for lower forms. Against 10 measured activation energies of H₂'s reaction with dangling bonds and of the H's loss, with zero-point terms, HSE06 was 0.35 eV off on average (16% of their size). That missed our marks, but beat predicting no change between like cases. The others' mean misses were: HISS 0.36 eV (17%), r²SCAN 0.39 eV (18%). At the Si and Ge of a channel, its barriers counted from H₂ in the gas were on average 0.33 eV too low (21%), and its energies to free an H atom 0.48 eV too high (18%). Some of the measured barriers count from H₂ dissolved in the oxide, which could move that first error by 0.1 eV (6%) either way. Those are all in Si, SiGe, SiC or SiO₂, and no other material's, passivant's or step's energy was checked."], "members": [{"member": "a dangling bond on Si, backed by three O, at H127, 4.3 Å into the amorphous SiO₂ from interface 2, Si(110) under SiO₂", "note": "In r²SCAN another route's start, with the reactants placed otherwise, lies 0.51 eV under this one's, so the barrier from there is that much higher.", "HSE06": 2.32, "HISS": 2.35, "r²SCAN": 1.98, "r²SCAN+rVV10": 1.68, "RPBE": 2.87}, {"member": "a dangling bond on Si, backed by two O and one Si, at H123, 1.4 Å into the amorphous SiO₂ from interface 1, Si(110) under SiO₂", "note": "In r²SCAN another route's end, with the products placed otherwise, lies 0.40 eV under this one's, so the barrier from there is that much higher.", "HSE06": 1.86, "HISS": 1.91, "r²SCAN": 1.58, "r²SCAN+rVV10": 1.3, "RPBE": 2.37}], "agreement": {"margin": 0.05, "all methods": {"on_each_member's_sign": {"agree": 2, "disagree": 0}, "on_each_pair's_order": {"agree": 1, "disagree": 0}}, "HISS against HSE06": {"on_each_member's_sign": {"agree": 2, "disagree": 0}, "on_each_pair's_order": {"agree": 1, "disagree": 0}, "mean_difference": 0.04, "mean_absolute_difference_as_percent_of_the_mean_size": 1.9, "mean_absolute_difference_in_changes_between_members_as_percent_of_their_mean_size": 4.3}, "r²SCAN against HSE06": {"on_each_member's_sign": {"agree": 2, "disagree": 0}, "on_each_pair's_order": {"agree": 1, "disagree": 0}, "mean_difference": -0.31, "mean_absolute_difference_as_percent_of_the_mean_size": 14.8, "mean_absolute_difference_in_changes_between_members_as_percent_of_their_mean_size": 13.0}, "r²SCAN+rVV10 against HSE06": {"on_each_member's_sign": {"agree": 2, "disagree": 0}, "on_each_pair's_order": {"agree": 1, "disagree": 0}, "mean_difference": -0.6, "mean_absolute_difference_as_percent_of_the_mean_size": 28.7, "mean_absolute_difference_in_changes_between_members_as_percent_of_their_mean_size": 17.4}, "RPBE against HSE06": {"on_each_member's_sign": {"agree": 2, "disagree": 0}, "on_each_pair's_order": {"agree": 1, "disagree": 0}, "mean_difference": 0.53, "mean_absolute_difference_as_percent_of_the_mean_size": 25.4, "mean_absolute_difference_in_changes_between_members_as_percent_of_their_mean_size": 8.7}}}, {"quantity": "the reaction energy between the separated reactants and products, in eV", "methods_and_checks": ["Plane-wave PAW DFT, with waves that fade out about a cutoff of 510 eV and end at 561, the one k-point (¼, ¼, ¼) and 0.01 eV of Gaussian smearing. A learned potential proposed each route, and r²SCAN and HSE06 each relaxed its ends and its elastic band, unless a member's note says otherwise. The other hybrids are single points on HSE06's path, and the other functionals on r²SCAN's. Each member has its own lowest route, so the partner atoms can differ, as well as what the series changes. A route has a start and an end. Each is this route's own local minimum, with the reactants or the products side by side, and their lowest form can lie well under it. A site alone was relaxed once from the clean stack's structure, with no search for lower forms. Against 10 measured activation energies of H₂'s reaction with dangling bonds and of the H's loss, with zero-point terms, HSE06 was 0.35 eV off on average (16% of their size). That missed our marks, but beat predicting no change between like cases. The others' mean misses were: HISS 0.36 eV (17%), r²SCAN 0.39 eV (18%). At the Si and Ge of a channel, its barriers counted from H₂ in the gas were on average 0.33 eV too low (21%), and its energies to free an H atom 0.48 eV too high (18%). Some of the measured barriers count from H₂ dissolved in the oxide, which could move that first error by 0.1 eV (6%) either way. Those are all in Si, SiGe, SiC or SiO₂, and no other material's, passivant's or step's energy was checked."], "members": [{"member": "a dangling bond on Si, backed by three O, at H127, 4.3 Å into the amorphous SiO₂ from interface 2, Si(110) under SiO₂", "note": "In r²SCAN another route's start, with the reactants placed otherwise, lies 0.51 eV under this one's, so the barrier from there is that much higher.", "HSE06": -0.4, "HISS": -0.48, "r²SCAN": -0.63, "r²SCAN+rVV10": -0.82, "RPBE": 0.0}, {"member": "a dangling bond on Si, backed by two O and one Si, at H123, 1.4 Å into the amorphous SiO₂ from interface 1, Si(110) under SiO₂", "note": "In r²SCAN another route's end, with the products placed otherwise, lies 0.40 eV under this one's, so the barrier from there is that much higher.", "HSE06": -0.22, "HISS": -0.28, "r²SCAN": -0.45, "r²SCAN+rVV10": -0.64, "RPBE": 0.12}], "agreement": {"margin": 0.05, "all methods": {"on_each_member's_sign": {"agree": 0, "disagree": 1, "too_close_to_tell": 1}, "on_each_pair's_order": {"agree": 1, "disagree": 0}}, "HISS against HSE06": {"on_each_member's_sign": {"agree": 2, "disagree": 0}, "on_each_pair's_order": {"agree": 1, "disagree": 0}, "mean_difference": -0.07, "mean_absolute_difference_as_percent_of_the_mean_size": 22.6, "mean_absolute_difference_in_changes_between_members_as_percent_of_their_mean_size": 11.1}, "r²SCAN against HSE06": {"on_each_member's_sign": {"agree": 2, "disagree": 0}, "on_each_pair's_order": {"agree": 1, "disagree": 0}, "mean_difference": -0.23, "mean_absolute_difference_as_percent_of_the_mean_size": 74.2, "mean_absolute_difference_in_changes_between_members_as_percent_of_their_mean_size": 0.0}, "r²SCAN+rVV10 against HSE06": {"on_each_member's_sign": {"agree": 2, "disagree": 0}, "on_each_pair's_order": {"agree": 1, "disagree": 0}, "mean_difference": -0.42, "mean_absolute_difference_as_percent_of_the_mean_size": 135.5, "mean_absolute_difference_in_changes_between_members_as_percent_of_their_mean_size": 0.0}, "RPBE against HSE06": {"on_each_member's_sign": {"agree": 0, "disagree": 1, "too_close_to_tell": 1}, "on_each_pair's_order": {"agree": 1, "disagree": 0}, "mean_difference": 0.37, "mean_absolute_difference_as_percent_of_the_mean_size": 119.4, "mean_absolute_difference_in_changes_between_members_as_percent_of_their_mean_size": 33.3}}}]}